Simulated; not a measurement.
{"formula": "LaYNi2Al4", "space_group": "Amm2", "property": "relaxed structure and formation energy", "method": {"name": "r²SCAN", "program": "dft", "known_error": "On alloys and other crystals with few anions or none in our tests, it missed measured formation enthalpies by 0.05 eV per atom and volumes by 1.5% on average. Its competing phases and elements may have used any of our builds. Put on one zero, their energies agreed within 0.13 meV per atom in nine of ten, but about one magnetic run in fifty ended in another state."}, "notes": ["A learned potential took the relaxation's first steps, and DFT finished it. No distortion of lower symmetry was looked for, except any that an order of spins or orbitals brings, so the crystal may be unstable against one.", "The hull is built from a list of measured and predicted phases of these elements, in the same method. Most of those were relaxed by a learned potential and then loosely by DFT, which in a few left the potential's cell as it was.", "In our tests the cohesive energies of 22 transition metals missed by 0.4 eV per atom on average, and a compound carries its elements' errors in proportion.", "The states at the Fermi level are averaged over about 0.1 eV.", "A label such as Ni1 counts that element's sites, in the structure's order.", "Our list of phases has no other structure of this formula, so none was compared."], "values": {"formation_energy_eV_per_atom": -0.622, "energy_above_hull_meV_per_atom": 24, "cohesive_energy_eV_per_atom": 4.59, "band_gap_eV": 0.0, "states_at_fermi_level_per_eV_per_atom": 0.47, "unenhanced_sommerfeld_coefficient_mJ_per_K2_per_mol_of_atoms": 1.1, "density_g_per_cm3": 4.99, "volume_Å3_per_atom": 18.87, "magnetic_order": "none", "dimensions_of_bonding": 3, "is_polar": true, "nearest_neighbours_Å": {"Ni–Al": 2.43, "Y–Ni": 2.92, "La–Ni": 2.95}, "neighbours": {"La": "3 Ni (1 at 2.95 and 2 at 3.16 Å), 10 Al (4 at 3.22, 2 at 3.28 and 4 at 3.43 Å) and 2 Y at 3.66 Å", "Y": "3 Ni (1 at 2.92 and 2 at 3.18 Å), 10 Al (4 at 3.17, 2 at 3.22 and 4 at 3.43 Å) and 2 La at 3.66 Å", "Ni1": "6 Al (2 at 2.45 and 4 at 2.50 Å) and 3 La (1 at 2.95 and 2 at 3.16 Å)", "Ni2": "6 Al (2 at 2.43 and 4 at 2.46 Å) and 3 Y (1 at 2.92 and 2 at 3.18 Å)", "Al1": "3 Ni (1 at 2.43 and 2 at 2.50 Å), 3 Al (1 at 2.73 and 2 at 2.77 Å), 2 Y at 3.17 Å and 3 La (1 at 3.28 and 2 at 3.43 Å)", "Al2": "3 Ni (1 at 2.45 and 2 at 2.46 Å), 3 Al (1 at 2.61 and 2 at 2.77 Å), 2 La at 3.22 Å and 3 Y (1 at 3.22 and 2 at 3.43 Å)"}, "lowest_mixture_of_other_formulas": [{"formula": "LaNiAl2", "space_group": "Cmcm", "share_of_atoms": 0.5, "formation_energy_eV_per_atom": -0.611, "structure_is_by_analogy": true}, {"formula": "YNiAl2", "space_group": "Cmcm", "share_of_atoms": 0.5, "formation_energy_eV_per_atom": -0.681, "structure_is_from": "the Materials Project"}], "energy_above_that_mixture_meV_per_atom": 24}, "structure": {"cell": {"a": 6.936, "b": 4.044, "c": 10.761}, "sites": [["La", "2a", 0, 0, 0], ["Y", "2b", 0.5, 0, 0.1088], ["Ni", "2a", 0, 0, 0.2745], ["Ni", "2b", 0.5, 0, 0.8372], ["Al", "4c", 0.197, 0, 0.7233], ["Al", "4c", 0.3115, 0, 0.3824]], "relaxed_in": "r²SCAN", "before_relaxation": {"source": "a calculated one from the Open Quantum Materials Database", "space_group": "Amm2", "cell": {"a": 6.959, "b": 4.055, "c": 10.627}, "sites": [["La", "2a", 0, 0, 0], ["Y", "2b", 0.5, 0, 0.1114], ["Ni", "2a", 0, 0, 0.2758], ["Ni", "2b", 0.5, 0, 0.8383], ["Al", "4c", 0.1987, 0, 0.7202], ["Al", "4c", 0.3108, 0, 0.389]]}}, "notes_on_the_results": {"notes": ["The formation energy is relative to double hcp La, hcp Y (ferromagnetic in r²SCAN, unlike the real metal; the moments lower that metal by about 40 meV per Y atom), ferromagnetic fcc Ni and fcc Al.", "No lower state came from starting with parallel spins."]}, "run_times": {"relaxation_and_ground_state": ["The learned potential PET-OMat, first guess at the structure, which DFT may not use (8 atoms): 12 s on 4 vCPUs (AMD EPYC).", "r²SCAN single point, 5 runs (8 atoms): from 12 s (240 k-points, light settings) to 25 s (576 k-points) on 4 vCPUs (AMD EPYC), summing to 96 s.", "r²SCAN relaxation (8 atoms, 300 k-points, 7 steps): 17 s on 16 vCPUs (AMD EPYC).", "r²SCAN single point with band energies (8 atoms, 300 k-points, bands at 244 k-points): 12 s on 16 vCPUs (AMD EPYC).", "Together these used 15 vCPU-minutes."]}}